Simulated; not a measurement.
{"fragment": "AlH(CH3)", "formula": "AlCH4", "covered_by": "Cl*, 6 in the cell, or 5.9 a nm²", "face": "RhAl(110)", "about": "Part of a network of reactions for the thermal atomic layer deposition of RhAl on itself. The slab was cut from the crystal at rev-vdW-DF2's lattice (a = 2.990 Å), and is 6.4 Å thick, with its lowest 50% of atoms held and Al and Rh outermost. In rev-vdW-DF2 it had the lowest surface energy of 8 endings of 5 low-index faces that aren't polar, each in its smallest cell, at chemical potentials midway between those of the film's equilibria with its two neighbouring solids. In rev-vdW-DF2's tests of this slab with Cl, CO and an adatom, a finer k-mesh than the energies' moved an energy of adsorption by up to 0.04 eV (2.3%), a wider cell (where the site was the same) by 0.009 eV (0.5%), and more held layers by 0.06 eV (3.7%), where the percentages are of those energies' mean size.", "method": "Plane-wave PAW DFT in our DFT code. rev-vdW-DF2 made the structures and vibrations, from starts that learned potentials proposed, and r²SCAN+rVV10, optB88-vdW and RPBE are single points on those structures. optB88-vdW is close kin to rev-vdW-DF2, so their agreement shows little. RPBE has no dispersion, so it binds large fragments too weakly, to the slab and to each other. A star marks what is adsorbed. Energies are electronic, with no zero-point energy unless they say so. PET-MAD ran with D3 dispersion. The slab is Al32Rh32, with its lowest 32 atoms held, in a cell of 1.01 nm² by 25 Å, with a dipole correction. Its k-mesh is 2×2 shifted for structures and 3×3 for energies, which are extrapolated from a Gaussian smearing of 0.2 eV. Each energy had a search for lower electronic states. rev-vdW-DF2's also tested for a magnet, and the other methods have spin only where it found one. In a bond or a structure the slab's atoms are marked (s) and the layer's (l), and z is from the slab's highest atom under the layer alone. Atoms count as bonded within 1.22 times the sum of their covalent radii plus 0.1 Å, and hollows of different stacking aren't told apart. Wavenumbers are with the slab held still, so by the reduced mass the stretch of a bond to one of its atoms is too low, by up to about half where that atom is much the lighter. The layer is held still too, so the stretch of a heavy atom's bond to one of its light atoms can be several times too low. The layer's copies are spectators, and whatever the equation names is added to them. Every structure has that same count, which stay whole on the slab but are arranged anew, and its energy is taken against the layer alone, as its own search arranged it, which needn't be the lowest way. What is added can squeeze the spectators into the rest of a small cell, which can cost more than on a wide face at this coverage. Only a metal atom that is added, bare or in a complex, may bond to spectators, and not if one of its ligands is their like. Any other bond to one counts as another species, and so as another step. Whether such a layer would form, or last at a process's temperature, isn't tested here.", "the_layer_alone_in_rev-vdW-DF2": {"copies_by_their_bonds": {"Cl to 1 Al and 1 Rh": 4, "Cl to 1 Al and 2 Rh": 2}}, "known_errors": ["Against 9 binding energies of H, O and small molecules on Ru, Rh and Ir, derived from measurements, the mean absolute error was 0.33 eV (29% of the mean size) in rev-vdW-DF2, 0.49 (43%) in r²SCAN+rVV10, 0.33 (29%) in optB88-vdW and 0.29 (25%) in RPBE. In rev-vdW-DF2, all of them were too strong. RPBE's error is mostly that of NH₃ and two alkanes, which it binds too weakly or not at all. In rev-vdW-DF2, 7 differences between them of over 0.2 eV (0.61 on average) were 25% off, and 100% had the right sign. So rev-vdW-DF2 missed our pass mark (0.2 eV and 25%, with differences under 50% off and 85% right in sign). Trends between faces are barely tested. No measured case had a halogen, a precursor or a large ligand, or was on Mo or a compound.", "In all 26 whole reactions that were checked against tabulated enthalpies (of metal halides, carbonyls and RuO₄), all four methods put the way from the gaseous precursor to the film too far uphill, by a mean 1.6 to 1.9 eV a molecule (47% to 57% of the mean size). Their spread doesn't show this error, and how it's shared among the steps is unknown.", "That check is of clean faces. Among spectators only two values were checked, water's binding among O on Ru and CO's barrier to burning among O on Rh (with 0.44 of a layer, against the measured 0.5), and the mean absolute error was 0.18 eV (20% of the mean size) in rev-vdW-DF2, 0.33 (37%) in r²SCAN+rVV10, 0.18 (21%) in optB88-vdW and 0.27 (30%) in RPBE. These are too few for a pass.", "A lower arrangement may exist. A fragment that is no step's reactant has seldom had such a start.", "Of 161 random states and tops on covered faces, a search twice as long from another seed found one lower by over 0.1 eV for 29 (18%), by 1.12 eV at most, and only a higher one for 25. It found one for 1 of the 2 that had none.", "In 14 random cases with no spin in the narrower cells, VASP's r²SCAN+rVV10 gave the saddles' heights over their two ends within 0.008 eV of this program's on average (1.0% of their mean size), and 0.04 eV at worst."], "search": "The learned potential PET-MAD relaxed 72 starts, and then 32 changes to the lowest. One more had DFT's state on the clean face, held while the spectators settled. Some were set aside, as it broke up (6 starts); a spectator rose out of contact with the slab (3 starts). Another learned potential relaxed the lowest again. DFT relaxed 6 of the proposed structures.", "reaction": "Al(solid) + CH4(g) → AlH(CH3)*", "its_energy_eV": {"covered": {"rev-vdW-DF2": -1.38, "r²SCAN+rVV10": -1.56, "optB88-vdW": -1.47, "RPBE": -0.79, "range": "0.77 eV, 59% of their mean size (0.18 eV without RPBE)", "signs": "agree"}, "clean": {"rev-vdW-DF2": -1.36, "r²SCAN+rVV10": -1.55, "optB88-vdW": -1.4, "RPBE": -0.94}}, "rise_from_the_clean_face_eV": {"rev-vdW-DF2": -0.02, "r²SCAN+rVV10": 0.0, "optB88-vdW": -0.07, "RPBE": 0.15, "range": "0.22 eV, of values near zero (0.07 eV without RPBE)", "signs": "differ, but only by RPBE's"}, "in_rev-vdW-DF2": {"bonded": "Al to 2 Al and 2 Rh; H to 1 Rh; Al to a spectator's Cl", "bonded_on_the_clean_face": "Al to 2 Al and 2 Rh; H to 1 Rh", "bonds_to_the_slab_Å": {"Al1–Rh(s)": [2.54, 2.65], "Al1–Al(s)": [2.89, 3.02], "H6–Rh(s)": [1.65]}, "own_bonds_Å": {"Al1–C2": 1.95, "C2–H3": 1.1, "C2–H4": 1.1, "C2–H5": 1.1, "Al1–H6": 1.93}, "bader_charge_e": 1.09, "bader_charges_e": {"Al1": 2.09, "C2": -0.72, "H3": 0.02, "H4": 0.02, "H5": 0.01, "H6": -0.33}, "work_function_eV": {"the_layer_alone": 5.65, "with_it": 5.41}, "wavenumbers_cm-1": "77 150 161 165 215 269 327 637 651 684 798 1178 1393 1399 1722 2939 3020 3024", "to_the_nearest_spectators_Å": ["Al1–Cl(l) 2.28", "Al1–Cl(l) 3.29", "H6–Cl(l) 3.40"], "structure_Å": "Al1 0.00 0.00 1.97; C2 -0.94 0.26 3.67; H3 -1.00 1.33 3.93; H4 -1.96 -0.13 3.63; H5 -0.40 -0.27 4.47; H6 1.11 1.51 1.48; Al(s) -1.83 1.17 -0.13; Al(s) 1.67 -1.30 0.01; Rh(s) -0.99 -1.21 -0.17; Rh(s) 0.75 1.23 -0.11; Cl(l) 1.77 -1.36 2.45; Cl(l) -1.24 -3.04 1.79; Cl(l) 3.85 3.48 1.89"}, "notes_on_the_results": {"doubts": ["AlH(CH3)* on the clean face is 0.62 eV higher in rev-vdW-DF2 in the lowest pose found with no bond past the usual limit."]}, "run_times": ["a search for a fragment's layers with the learned potential PET-MAD (80 atoms): 2,173 s on 16 vCPUs (AMD EPYC).", "anneals by molecular dynamics, and relaxations with a learned potential, and not DFT (70 atoms): 98 s on one shared H100.", "relaxations with a learned potential, and not DFT, 2 runs (70 to 76 atoms): 1 s each on one shared H100.", "rev-vdW-DF2 relaxation of a slab in our DFT code, 11 runs (70 to 76 atoms): 57 to 265 s each on 16 vCPUs (AMD EPYC, Intel Xeon).", "rev-vdW-DF2 single point on a slab in our DFT code, with a search for lower electronic states, 5 runs (70 to 76 atoms): 27 to 329 s each on 16 vCPUs (AMD EPYC, Intel Xeon).", "a search for a fragment's poses with the learned potential PET-MAD (70 atoms): 108 s on 16 vCPUs (AMD EPYC).", "a search for a fragment's poses among spectators with the learned potential PET-MAD (76 atoms): 241 s on 16 vCPUs (AMD EPYC).", "a search for spectators' places around a held fragment with the learned potential PET-MAD (76 atoms): 67 s on 16 vCPUs (Intel Xeon).", "r²SCAN+rVV10 single point on a slab in our DFT code, with a search for lower electronic states, 2 runs (70 to 76 atoms): 98 to 138 s each on 16 vCPUs (AMD EPYC, Intel Xeon).", "optB88-vdW single point on a slab in our DFT code, with a search for lower electronic states, 2 runs (70 to 76 atoms): 39 to 45 s each on 16 vCPUs (AMD EPYC, Intel Xeon).", "RPBE single point on a slab in our DFT code, with a search for lower electronic states, 2 runs (70 to 76 atoms): 68 to 77 s each on 16 vCPUs (Intel Xeon).", "rev-vdW-DF2 force constants of an adsorbate by finite differences in our DFT code (76 atoms): 400 s on 16 vCPUs (AMD EPYC)."]}